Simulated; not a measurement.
{"formula": "Ba2IrAgC", "space_group": "P4/mmm", "property": "relaxed structure and formation energy", "method": {"name": "r²SCAN", "program": "dft", "known_error": "On alloys and other crystals with few anions or none in our tests, it missed measured formation enthalpies by 0.05 eV per atom and volumes by 1.5% on average. Its competing phases and elements may have used any of our builds. Put on one zero, their energies agreed within 0.13 meV per atom in nine of ten, but about one magnetic run in fifty ended in another state."}, "notes": ["A learned potential took the relaxation's first steps, and DFT finished it. No distortion of lower symmetry was looked for, except any that an order of spins or orbitals brings, so the crystal may be unstable against one.", "The values with spin–orbit coupling rest on a further run, with no atom moved. All the others leave it out.", "The hull is built from a list of measured and predicted phases of these elements, in the same method. Most of those were relaxed by a learned potential and then loosely by DFT, which in a few left the potential's cell as it was.", "In our tests the cohesive energies of 22 transition metals missed by 0.4 eV per atom on average, and a compound carries its elements' errors in proportion.", "The states at the Fermi level are averaged over about 0.1 eV.", "Our list of phases has no other structure of this formula, so none was compared."], "structure": {"cell": {"a": 5.874, "c": 3.864}, "sites": [["Ba", "2e", 0, 0.5, 0.5], ["Ir", "1a", 0, 0, 0], ["Ag", "1c", 0.5, 0.5, 0], ["C", "1b", 0, 0, 0.5]], "relaxed_in": "r²SCAN", "before_relaxation": {"source": "a calculated one from the Alexandria database", "space_group": "P4/mmm", "cell": {"a": 5.93, "c": 3.895}, "sites": [["Ba", "2e", 0, 0.5, 0.5], ["Ir", "1a", 0, 0, 0], ["Ag", "1c", 0.5, 0.5, 0], ["C", "1b", 0, 0, 0.5]]}}, "values": {"formation_energy_eV_per_atom": -0.227, "energy_above_hull_meV_per_atom": 34, "cohesive_energy_eV_per_atom": 4.56, "band_gap_eV": 0.0, "states_at_fermi_level_per_eV_per_atom": 0.49, "unenhanced_sommerfeld_coefficient_mJ_per_K2_per_mol_of_atoms": 1.15, "density_g_per_cm3": 7.31, "volume_Å3_per_atom": 26.66, "magnetic_order": "none", "formation_energy_with_spin_orbit_eV_per_atom": -0.223, "band_gap_with_spin_orbit_eV": 0.0, "states_at_fermi_level_with_spin_orbit_per_eV_per_atom": 0.46, "dimensions_of_bonding": 3, "is_polar": false, "nearest_neighbours_Å": {"Ir–C": 1.93, "Ba–C": 2.94, "Ba–Ag": 3.52}, "neighbours": {"Ba": "2 C at 2.94 Å (180° apart), 4 Ir at 3.52 Å and 4 Ag at 3.52 Å", "Ir": "2 C at 1.93 Å (180° apart) and 8 Ba at 3.52 Å", "Ag": "8 Ba at 3.52 Å", "C": "2 Ir at 1.93 Å (180° apart) and 4 Ba at 2.94 Å [CIr₂Ba₄ octahedron]"}, "shortest_distances_of_other_pairs_Å": {"Ba–Ba": 3.86, "Ir–Ir": 3.86, "Ag–Ag": 3.86}, "lowest_mixture_of_other_formulas": [{"formula": "BaAg", "space_group": "Pnma", "share_of_atoms": 0.4, "formation_energy_eV_per_atom": -0.267, "structure_is_from": "the Materials Project"}, {"formula": "BaC6", "space_group": "P6_3/mmc", "share_of_atoms": 0.233, "formation_energy_eV_per_atom": -0.142, "structure_is_from": "the Materials Project"}, {"formula": "Ba8Ir7", "space_group": "P-6m2", "share_of_atoms": 0.222, "formation_energy_eV_per_atom": -0.312, "structure_is_from": "our own calculations"}, {"formula": "BaIr2", "space_group": "P4_332", "share_of_atoms": 0.144, "formation_energy_eV_per_atom": -0.362, "structure_is_by_analogy": true}], "energy_above_that_mixture_meV_per_atom": 34}, "notes_on_the_results": {"notes": ["The formation energy is relative to bcc Ba, fcc Ir, fcc Ag and graphite.", "No lower state came from starting with parallel spins."]}, "run_times": {"relaxation_and_ground_state": ["The learned potential PET-MAD, first guess at the structure, which DFT may not use (5 atoms): 18 s on 4 vCPUs (AMD EPYC).", "r²SCAN single point, 5 runs (5 atoms): from 6 s (72 k-points, spin-polarised) to 18 s (648 k-points) on 4 vCPUs, summing to 51 s.", "r²SCAN relaxation (5 atoms, 300 k-points, 4 steps): 8 s on 4 vCPUs (AMD EPYC).", "r²SCAN single point with band energies (5 atoms, 320 k-points, bands at 165 k-points): 19 s on 4 vCPUs (Intel Xeon).", "r²SCAN single point with density of states (5 atoms, 128 k-points, 1,024-point k-mesh for the density of states): 19 s on 4 vCPUs (AMD EPYC).", "r²SCAN+SOC single point with density of states (5 atoms, 128 k-points, 1,024-point k-mesh for the density of states): 10 s on 16 vCPUs (AMD EPYC).", "Together these used 10 vCPU-minutes."]}}